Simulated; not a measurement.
{"formula": "HfTcFeSb", "space_group": "F-43m", "property": "effective masses", "method": {"name": "r²SCAN without spin–orbit coupling or phonons, as the bare bands' conductivity masses, averaged over each edge's carriers at 300 K", "program": "The DFT code and BoltzTraP2 26.3.1", "known_error": "We have no test on the edges of a gap that may lie between d levels, whose masses depend strongly on the functional."}, "notes": ["The distance to the next band is the least at one k-point, among the states within 0.1 eV of the edge.", "Coordinates of k are in the reciprocal axes of the conventional cell.", "The remaining notes are on the crystal's structure and ground state.", "r²SCAN puts the magnetic metals Cr, Fe and Co too low in energy beside many of their compounds, so one that has been made can seem unstable, most of all where that element is among its competing phases."], "caution": "Some of these results are doubtful; see the notes after them.", "structure": {"cell": {"a": 6.31}, "sites": [["Hf", "4a", 0, 0, 0], ["Tc", "4c", 0.25, 0.25, 0.25], ["Fe", "4d", 0.75, 0.75, 0.75], ["Sb", "4b", 0.5, 0.5, 0.5]], "relaxed_in": "r²SCAN", "starting_structure": "a calculated one from the Open Quantum Materials Database"}, "values": {"electron_mass_mₑ": 2.4, "electron_density_of_states_mass_mₑ": 13, "effective_density_of_conduction_states_at_300_K_per_cm3": 1.2e+21, "conduction_bottom_at": "near k = (0.5, 0, 0)", "distance_to_the_next_conduction_band_eV": 0.0, "hole_mass_mₑ": 0.35, "hole_density_of_states_mass_mₑ": 0.67, "effective_density_of_valence_states_at_300_K_per_cm3": 1.4e+19, "valence_top_at": "Γ", "distance_to_the_next_valence_band_eV": 0.0}, "ground_state": {"method": "r²SCAN", "program": "dft", "energy_above_hull_meV_per_atom": 169, "magnetic_order": "none"}, "notes_on_the_results": {"notes": ["Three bands meet at the valence top, to within 5 meV.", "HSE06 puts the conduction bottom at Γ, so the electrons' masses may differ from these.", "The gap of these bands, 0.62 eV, is well under HSE06's with spin–orbit coupling, 1.21, but HSE06 can overstate the gaps of such compounds, so either may be the nearer.", "The remaining notes are on the crystal's structure and ground state.", "Without spin–orbit coupling, a narrow gap in r²SCAN of a compound of Sb, Te, Hg or Tl can be too wide as well as too narrow."]}, "run_times": {"this_property": ["r²SCAN single point with band energies, 7 runs (4 atoms, 7×7×7 k-mesh): from 6 s (bands at 35 k-points) to 27 s (bands at 320 k-points) on 4 vCPUs (Intel Xeon), summing to 97 s.", "BoltzTraP2, band interpolation and Boltzmann transport (4 atoms, 6 bands, 531 irreducible k-points): 42 s on 4 vCPUs (AMD EPYC).", "Together these used 9.3 vCPU-minutes."]}}